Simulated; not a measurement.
{"step": "Ru(Me-amd)2(CO)2* → Ru(Me-amd)2(CO)* + CO*", "covered_by": "Al*, 24 in the cell, or 14.9 a nm²", "abbreviations": {"Me-amd": "N,N'-dimethylacetamidinate, C4H9N2"}, "face": "RuAl(100)", "about": "Part of a network of reactions for the thermal atomic layer deposition of RuAl on itself. The slab was cut from the crystal at rev-vdW-DF2's lattice (a = 2.993 Å), and is 8.8 Å thick, with its lowest 57% of atoms held and Al outermost. In rev-vdW-DF2 it had the lowest surface energy of 8 endings of 5 low-index faces that aren't polar, each in its smallest cell, at chemical potentials midway between those of the film's equilibria with its two neighbouring solids. In rev-vdW-DF2's tests of this slab with Cl, CO and an adatom, a finer k-mesh than the energies' moved an energy of adsorption by up to 0.02 eV (0.9%), a wider cell (where the site was the same) by 0.02 eV (0.9%), and more held layers by 0.02 eV (1.2%), where the percentages are of those energies' mean size.", "method": "Plane-wave PAW DFT in our DFT code. rev-vdW-DF2 made the structures and vibrations, from starts that learned potentials proposed, and r²SCAN+rVV10, optB88-vdW and RPBE are single points on those structures. optB88-vdW is close kin to rev-vdW-DF2, so their agreement shows little. RPBE has no dispersion, so it binds large fragments too weakly, to the slab and to each other. A star marks what is adsorbed. Energies are electronic, with no zero-point energy unless they say so. PET-MAD ran with D3 dispersion. The slab is Al72Ru54, with its lowest 72 atoms held, in a cell of 1.61 nm² by 30 Å, with a dipole correction. Its k-mesh is 2×2 shifted for structures and 3×3 for energies, which are extrapolated from a Gaussian smearing of 0.2 eV. Each energy had a search for lower electronic states. rev-vdW-DF2's also tested for a magnet, and the other methods have spin only where it found one. In a bond or a structure the slab's atoms are marked (s) and the layer's (l), and z is from the slab's highest atom under the layer alone. Atoms count as bonded within 1.22 times the sum of their covalent radii plus 0.1 Å, and hollows of different stacking aren't told apart. Wavenumbers are with the slab held still, so by the reduced mass the stretch of a bond to one of its atoms is too low, by up to about half where that atom is much the lighter. The layer is held still too, so the stretch of a heavy atom's bond to one of its light atoms can be several times too low. The layer serves as the surface. Its atoms stay near their places in the lowest arrangement found in which all touch the slab, and none of the slab's moves by over about 1.8 Å. Each energy is taken against that layer alone. Whatever the equation names is added to the whole layer. Whether such a layer would form, or last at a process's temperature, isn't tested here. Each reactant and product is at its lowest found, in a cell of its own with the whole layer.", "the_layer_alone_in_rev-vdW-DF2": {"copies_by_their_bonds": {"Al to 4 Al and 1 Ru": 12, "Al to 4 Al": 6, "no bond to the slab": 6}, "contacts_of_bonding_length_between_copies": {"Al–Al": 60}}, "search": "The learned potential PET-MAD began 18 scans and 40 guesses with the bonds half made, and refined the lowest. DFT tried 2 of its lowest paths, and a lower one may exist. Moves between sites are taken to be faster than the step.", "known_errors": ["Against 15 barriers of small molecules on Ru, Rh, Ir and NiAl, derived from measurements (three are those of functionals that match molecular beams, one of them RPBE), the mean absolute error was 0.41 eV (46% of the mean size) in rev-vdW-DF2, 0.50 (55%) in r²SCAN+rVV10, 0.35 (39%) in optB88-vdW and 0.16 (18%) in RPBE. On average rev-vdW-DF2 put the 7 from the gas 0.56 eV (77%) too low, the 5 splittings on the surface 0.29 eV (31%) too low and the 3 recombinations 0.28 eV (22%) too high. In rev-vdW-DF2, 29 differences between them of over 0.2 eV (0.87 on average) were 58% off, and 86% had the right sign. So rev-vdW-DF2 missed our pass mark (0.2 eV and 25%, with differences under 50% off and 85% right in sign). RPBE met it. Trends between faces are barely tested. No measured case had a halogen, a precursor or a large ligand, or was on Mo or a silicide.", "In all 26 whole reactions that were checked against tabulated enthalpies (of metal halides, carbonyls and RuO₄), all four methods put the way from the gaseous precursor to the film too far uphill, by a mean 1.6 to 1.9 eV a molecule (47% to 57% of the mean size). Their spread doesn't show this error, and how it's shared among the steps is unknown.", "That check is of clean faces. Among spectators only two values were checked, water's binding among O on Ru and CO's barrier to burning among O on Rh (with 0.44 of a layer, against the measured 0.5), and the mean absolute error was 0.18 eV (20% of the mean size) in rev-vdW-DF2, 0.33 (37%) in r²SCAN+rVV10, 0.18 (21%) in optB88-vdW and 0.27 (30%) in RPBE. These are too few for a pass.", "A lower arrangement may exist. A fragment that is no step's reactant has seldom had such a start.", "Of 161 random states and tops on covered faces, a search twice as long from another seed found one lower by over 0.1 eV for 29 (18%), by 1.12 eV at most, and only a higher one for 25. It found one for 1 of the 2 that had none.", "In 14 random cases with no spin in the narrower cells, VASP's r²SCAN+rVV10 gave the saddles' heights over their two ends within 0.008 eV of this program's on average (1.0% of their mean size), and 0.04 eV at worst."], "outcome": "The top is a saddle that was converged on DFT's forces, with a negative curvature along its mode. DFT relaxations from its two sides gave the structures before and after it. Those could stop at 0.05 eV/Å, so either may be a shelf and no true minimum. The Ru–C distance is already 2.63 Å in the minimum before this saddle, which is past what counts as a bond. ", "top_above_the_reactants_eV": {"covered": {"rev-vdW-DF2": 0.86, "r²SCAN+rVV10": 0.92, "optB88-vdW": 0.71, "RPBE": 1.98, "range": "1.27 eV, 114% of their mean size (0.21 eV without RPBE)"}, "clean": {"rev-vdW-DF2": 0.93, "r²SCAN+rVV10": 0.84, "optB88-vdW": 0.99, "RPBE": 1.03}}, "top_above_the_free_molecule_eV": {"covered": {"rev-vdW-DF2": -1.37, "r²SCAN+rVV10": -1.59, "optB88-vdW": -1.82, "RPBE": 2.11, "range": "3.93 eV, 228% of their mean size (0.45 eV without RPBE)", "signs": "differ, but only by RPBE's"}, "clean": {"rev-vdW-DF2": -1.26, "r²SCAN+rVV10": -1.4, "optB88-vdW": -1.44, "RPBE": 0.96}}, "rise_of_the_top_from_the_clean_face_eV": {"rev-vdW-DF2": -0.12, "r²SCAN+rVV10": -0.2, "optB88-vdW": -0.39, "RPBE": 1.15, "range": "1.54 eV, 331% of their mean size (0.27 eV without RPBE)", "signs": "differ, but only by RPBE's"}, "rates": {"about": "By transition-state theory, at kT/h over the highest in free energy of the top and the two sides, with no tunnelling, diffusion or count of equivalent paths. Where two fragments meet, a constant is per site, and is to be multiplied by both coverages. The adsorbate's atoms vibrate harmonically on a rigid slab, with imaginary modes and those under 50 cm⁻¹ raised to that, which understates the entropy of what is loosely bound. They leave out the layer's own vibrations and the entropy of its arrangements. The products apart have no energy here, so no rise to them is counted.", "°C": [200, 300, 400], "forward": {"rev-vdW-DF2_zero_point_change_to_the_top_eV": -0.1, "rev-vdW-DF2_prefactor_over_the_top_at_300_°C_per_s": "2.8e+11", "log10_rate_constant_per_s": {"rev-vdW-DF2": [3.3, 4.7, 5.8], "r²SCAN+rVV10": [2.7, 4.2, 5.3], "optB88-vdW": [4.9, 6.1, 6.9], "RPBE": [-8.7, -5.2, -2.7], "range": [13.6, 11.3, 9.6], "range_without_RPBE": [2.2, 1.9, 1.6]}}, "from_the_gas": {"about": "Of an ideal gas that is trapped at every collision, and then either leaves or takes this step, on 15 sites a nm².", "collisions_per_site_and_s_at_10_Pa": [4500.0, 4100.0, 3700.0], "log10_chance_per_collision": {"rev-vdW-DF2": [0.0, 0.0, -0.9], "r²SCAN+rVV10": [0.0, 0.0, -0.1], "optB88-vdW": [0.0, 0.0, 0.0], "RPBE": [-33.5, -29.6, -26.9], "range": [33.5, 29.6, 26.9], "range_without_RPBE": [0.0, 0.0, 0.9]}}}, "in_rev-vdW-DF2": {"apart": {"Ru(Me-amd)2(CO)2*": "Ru to 2 Al; N to 1 Al (×2); C to 3 Al; O to 2 Al"}, "along_the_path": {"before": {"eV_against_the_top_on_the_structures_mesh": -0.04, "parting_Ru1–C34_Å": 2.63, "bonded": "Ru to 2 Al; N to 1 Al (×2); C to 2 Al; O to 3 Al; C to 4 Al; O to 2 Al"}, "top": {"eV_against_the_top_on_the_structures_mesh": 0.0, "parting_Ru1–C34_Å": 3.03, "bonded": "Ru to 3 Al; N to 1 Al (×2); C to 2 Al; O to 3 Al; C to 5 Al; O to 2 Al"}, "after": {"eV_against_the_top_on_the_structures_mesh": -0.18, "parting_Ru1–C34_Å": 3.53, "bonded": "Ru to 3 Al; N to 1 Al (×2); C to 2 Al; O to 3 Al; C to 5 Al; O to 2 Al"}}, "at_the_top": {"bonds_to_the_slab_Å": {"Ru1–Al(l)": [2.7, 2.77, 3.09], "N12–Al(l)": [1.99], "N27–Al(l)": [1.97], "C32–Al(l)": [2.03, 2.08], "O33–Al(s)": [1.86], "O33–Al(l)": [1.94, 1.96], "C34–Al(l)": [2.01, 2.04, 2.38, 2.54], "C34–Al(s)": [2.12], "O35–Al(l)": [1.85, 1.9]}, "own_bonds_Å": {"Ru1–N6": 2.22, "C2–N6": 1.45, "N6–C7": 1.29, "C7–C8": 1.49, "Ru1–N12": 2.14, "C7–N12": 1.42, "N12–C13": 1.47, "Ru1–N21": 2.03, "C17–N21": 1.45, "N21–C22": 1.3, "C22–C23": 1.49, "Ru1–N27": 2.26, "C22–N27": 1.41, "N27–C28": 1.47, "Ru1–C32": 2.01, "C32–O33": 1.54, "C34–O35": 1.51}, "bader_charge_e": -6.13, "bader_charges_e": {"Ru1": 0.67, "C2": 0.33, "N6": -1.14, "C7": 0.97, "C8": -0.0, "N12": -1.24, "C13": 0.31, "C17": 0.33, "N21": -1.1, "C22": 0.92, "C23": 0.01, "N27": -1.3, "C28": 0.31, "C32": -1.01, "O33": -1.56, "C34": -1.58, "O35": -1.4}, "work_function_eV": {"the_layer_alone": 4.27, "with_it": 2.96}, "wavenumbers_cm-1": "39 51 64 68 85 94 101 109 115 121 125 132 140 147 175 191 211 219 227 242 250 261 277 284 299 305 311 332 339 358 374 381 390 405 451 478 511 518 540 542 561 579 598 620 624 655 772 786 793 931 935 988 989 1021 1025 1062 1067 1093 1095 1109 1114 1118 1130 1134 1137 1263 1274 1343 1349 1374 1377 1391 1394 1407 1408 1417 1417 1422 1427 1430 1431 1434 1438 1443 1444 1589 1601 2897 2899 2905 2908 2911 2923 2955 2960 2961 2969 2975 2977 2990 2992 3012 3030 3033 3033", "structure_Å": "Ru1 0.00 0.00 4.34; C2 -1.84 -2.51 5.97; H3 -2.39 -3.12 5.23; H4 -2.44 -2.43 6.88; H5 -0.91 -3.04 6.20; N6 -1.53 -1.20 5.41; C7 -2.49 -0.36 5.17; C8 -3.94 -0.52 5.47; H9 -4.30 -1.49 5.07; H10 -4.53 0.28 5.02; H11 -4.12 -0.53 6.56; N12 -1.98 0.78 4.50; C13 -2.22 2.05 5.20; H14 -1.75 2.04 6.20; H15 -1.80 2.88 4.61; H16 -3.30 2.25 5.30; C17 1.34 2.70 5.46; H18 2.23 3.09 4.93; H19 1.39 3.00 6.52; H20 0.45 3.16 5.01; N21 1.26 1.26 5.32; C22 2.17 0.44 5.78; C23 3.27 0.75 6.73; H24 4.08 0.01 6.64; H25 2.91 0.74 7.78; H26 3.69 1.74 6.53; N27 1.88 -0.85 5.27; C28 1.83 -1.93 6.26; H29 2.82 -2.10 6.72; H30 1.53 -2.86 5.76; H31 1.10 -1.69 7.05; C32 0.12 1.17 2.71; O33 0.68 0.29 1.58; C34 -1.65 -1.16 2.08; O35 -2.58 -2.23 2.61; Al(l) 0.36 -1.56 2.16; Al(l) -1.92 0.78 2.51; Al(l) 2.72 -1.22 3.52; Al(l) 0.52 2.99 1.90; Al(s) 0.40 0.57 -0.24; Al(l) 2.58 0.67 1.58; Al(s) -1.59 -1.37 -0.02; Al(l) -1.75 -3.67 1.69; Al(l) -3.95 -1.52 1.59"}}, "notes": ["Ru(Me-amd)2(CO)2* is bound differently on the clean face (Ru to 1 Al; N to 1 Al; O to 1 Al (×2); C to 1 Al), so the two faces' values are of unlike states.", "In RPBE the reactant lies above the free molecule at this structure, so barriers and rates from that state mean little there."], "doubts": ["Some of these results are doubtful; see the notes after them."], "notes_on_the_results": {"doubts": ["Ru(Me-amd)2(CO)2* moves an atom of the slab or the layer by 1.14 Å, so it doesn't simply lie on the face as that was cut.", "On a rigid slab the saddle has no imaginary mode, so its lowest one is left out of the rates.", "The top moves an atom of the slab or the layer by 0.81 Å, so it doesn't simply lie on the face as that was cut.", "The layer itself may not last. In rev-vdW-DF2 a structure of it in which a copy rose out of contact with the slab lay 0.27 eV lower, and was set aside."]}, "run_times": ["a search for a fragment's layers with the learned potential PET-MAD (162 atoms): 1,801 s on 16 vCPUs (AMD EPYC).", "anneals by molecular dynamics, and relaxations with a learned potential, and not DFT (150 atoms): 136 s on one shared H100.", "relaxations with a learned potential, and not DFT (150 atoms): 1 s on one shared H100.", "rev-vdW-DF2 relaxation of a slab in our DFT code, 5 runs (150 atoms): 68 to 233 s each on 16 vCPUs (AMD EPYC, Intel Xeon).", "rev-vdW-DF2 single point on a slab in our DFT code, with a search for lower electronic states, 3 runs (150 atoms): 82 to 552 s each on 16 vCPUs (AMD EPYC, Intel Xeon).", "a search for a fragment's poses with the learned potential PET-MAD (185 atoms): 2,981 s on 16 vCPUs (AMD EPYC).", "a search for a step's saddles with the learned potential PET-MAD (185 atoms): 5,924 s on 16 vCPUs (Intel Xeon).", "rev-vdW-DF2 search for a saddle and its ends in our DFT code, with the learned potential PET-MAD choosing the steps, 3 runs (185 atoms): 2,067 to 4,388 s each on 16 vCPUs (AMD EPYC, Intel Xeon).", "r²SCAN+rVV10 single point on a slab in our DFT code, with a search for lower electronic states, 2 runs (150 to 185 atoms): 264 to 655 s each on 16 vCPUs (AMD EPYC, Intel Xeon).", "optB88-vdW single point on a slab in our DFT code, with a search for lower electronic states, 2 runs (150 to 185 atoms): 106 to 132 s each on 16 vCPUs (AMD EPYC).", "RPBE single point on a slab in our DFT code, with a search for lower electronic states, 2 runs (150 to 185 atoms): 89 to 90 s each on 16 vCPUs (AMD EPYC, Intel Xeon).", "a run of our DFT code that needed more memory (185 atoms): 413 s on 16 vCPUs (AMD EPYC).", "rev-vdW-DF2 single point on a slab in our DFT code, with a search for lower electronic states (185 atoms): 192 s on 32 vCPUs (AMD EPYC).", "rev-vdW-DF2 force constants of an adsorbate by finite differences in our DFT code, 6 runs (185 atoms): 1,310 to 4,044 s each on 16 vCPUs (AMD EPYC, Intel Xeon)."]}